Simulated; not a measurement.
{"property": "formation energy and charge levels of a defect in a 2D semiconductor or insulator", "host": "monolayer MoS₂ (2H) under 2% biaxial tension", "formula": "MoS2", "defect": "an interstitial of Mo inside the layer", "symbol": "Mo_i", "series": ["Interstitials in monolayer MoS₂ under 2% biaxial tension, with what is put in changing", "Mo_i in monolayer MoS₂, with the biaxial strain changing"], "method": "Plane-wave PAW DFT in our DFT code, on a free-standing monolayer that repeats only in its plane, with no symmetry and no vibrations. r²SCAN+rVV10 made 85 rough relaxations in a cell of 48 sites at one k-point, from different sites, remade bonds, random moves and net spins, and from the lowest neutral shapes among 120 relaxations in the learned potential PET-MAD and in another. r²SCAN+rVV10 relaxed the lowest few at each charge in the main cell of 108 sites at Γ, and HSE06, which has no dispersion here, relaxed the lowest few of those, and each charge's shape at the next. r²SCAN+rVV10 also tried HSE06's lowest. rev-vdW-DF2 relaxed only r²SCAN+rVV10's lowest, or failing that HSE06's. Each of these three functionals has its own lattice, which is strained and held. Forces were brought under 0.025 eV/Å. The charges from −2 to +2 were tried. The screened hybrid is a single point on HSE06's structure. It is r²SCAN with a share of exact exchange that follows the sheet's calculated screening, from 6% at short range to 100% at long range. Spin–orbit coupling is only in the values that name it, which are single points with any moment along the normal. Each listed charge's lowest state in the main cell was tested by our DFT code's search for lower electronic states. A charged cell is corrected to a lone defect by our own form of the dielectric-slab correction (after Komsa and others, Phys. Rev. X 4, 031044), with r²SCAN+rVV10's static polarisabilities and the far atoms' potentials.", "lab_check_and_known_error": "This kind missed its lab check for levels, sites and ionisation energies, and passed it for the type of doping. The levels were measured by tunnelling in Mo and W dichalcogenides on substrates, while these sheets are free, and are themselves uncertain by 0.1 to 0.35 eV. With spin–orbit shifts added, HSE06's one-electron levels missed 21 measured depths by 0.30 eV on average (14% of the gap, against a mark of 10%), mostly by being shallower, and ordered 87% of clearly different pairs rightly. Its charge transition levels missed 12 by 0.29 eV (15%), the screened hybrid's by 0.27 (14%), and both ordered only 55% rightly. HSE06 had the measured type of doping in 24 of 26 cases, and the site, shape or spin in 10 of 14, some of them measured on thicker crystals, and two hosts' ionisation energies missed by 3% on average. Before doubtful measurements were set aside those were 25 of 29, 10 of 15 and, for three hosts, 6%. No formation energy was checked against a measurement. In r²SCAN+rVV10, and mostly in Mo and W dichalcogenides, a cell about twice as large moved formation energies and levels by 0.02 eV on average (under 1% of the mean energy or gap), though a shallow carrier's can move by 0.2. In that functional VASP repeated 49 formation energies to 0.02 eV on average (0.7% of their mean size), and 99 levels to under 0.01 eV (0.3% of the gap). In 59 cases from across this kind, a search with three times the starts found an HSE06 state that was over 0.1 eV lower (4% of a typical gap) at 10 of 195 charges, by up to 0.85 eV, though at none in a Mo or W dichalcogenide.", "definitions": "A defect counts as named while its guests stay near their sites and no other atom leaves its own by most of a bond. Other defects of the same atoms, such as swaps, weren't searched in full. Charge transition levels are thermodynamic, between the lowest shapes and spins found at each charge, and include the weakly screened energy of charging a sheet in vacuum. Of the band gaps, only the screened hybrid's and G₀W₀'s have that energy too, so a level just beyond another method's edge (a negative depth) can be inside a free sheet's gap. The screened hybrid's depths can be a few tenths of an eV too large, as its gap is mostly wider than G₀W₀'s and lacks spin–orbit coupling. A substrate or a dielectric would narrow the gap, and make donors and acceptors shallower. A carrier spreads over the cell if its mean weight on the outer half of the atoms is over 60% of that on all. A charge that is only such a carrier isn't counted, and a method that doesn't hold a charge has no value for its levels. A defect that is positive at mid-gap acts as a donor, and one that is negative as an acceptor, while a neutral one may still be a deep trap. There two charges are given where a level lies within 0.1 eV, and a neutral defect's spread carrier counts as given up. The screening length is 2π times the in-plane polarisability. One-electron levels are Kohn–Sham eigenvalues above that method's valence band, aligned by the far atoms with no charge correction. They're among the ten bands on either side of the last filled one, less those that spread over the cell. Without spin or spin–orbit coupling each holds two electrons. HSE06's solid reservoirs have r²SCAN+rVV10's cells, which are scaled to its own minimum unless they hold layers, chains or molecules. In a limit that is rich in one of the host's elements, the monolayer sets the other's, and no further compound is considered. A method in which the monolayer is unstable against its elements has no such limits. Heights count from the bent sheet, and nearest atoms are in Å from the defect's middle, with z along the normal. Moments are Hirshfeld's. A small v is a vacancy.", "notes": ["In HSE06 the level to the charge +2 lies well inside the valence band, and isn't listed.", "At the charge -2, HSE06 didn't hold a further electron at the defect.", "In the screened hybrid the charge -1 is stable over less than 0.15 eV, which is within the method's error."], "host_values": {"lattice_constants_Å": {"HSE06": [3.213], "r²SCAN+rVV10": [3.236], "rev-vdW-DF2": [3.233]}, "bonds_in_HSE06_Å": {"Mo–S": [2.4]}, "band_gap_eV": {"HSE06": 1.75, "screened hybrid": 2.24, "r²SCAN+rVV10": 1.29, "rev-vdW-DF2": 1.31, "r²SCAN+rVV10 with spin–orbit coupling": 1.29}, "valence_band_from_the_vacuum_eV": {"HSE06": -6.28, "screened hybrid": -6.51, "r²SCAN+rVV10": -6.02, "rev-vdW-DF2": -6.06, "r²SCAN+rVV10 with spin–orbit coupling": -6.01}, "static_screening_length_in_r²SCAN+rVV10_Å": 43.9, "formation_energy_eV_per_formula_unit": {"HSE06": -2.88, "r²SCAN+rVV10": -2.74, "rev-vdW-DF2": -2.64}}, "formation_energy_when_neutral_eV": {"from bcc Mo": {"HSE06": 3.63, "r²SCAN+rVV10": 3.53, "rev-vdW-DF2": 3.58}, "Mo-rich": {"HSE06": 3.63, "r²SCAN+rVV10": 3.53, "rev-vdW-DF2": 3.58}, "S-rich": {"HSE06": 6.51, "r²SCAN+rVV10": 6.27, "rev-vdW-DF2": 6.22}}, "energy_released_as_the_free_neutral_atom_joins_the_sheet_eV": {"HSE06": 1.64, "r²SCAN+rVV10": 2.45, "rev-vdW-DF2": 3.18}, "charge_with_the_Fermi_level_at_mid_gap": {"HSE06": "0", "screened hybrid": "0", "r²SCAN+rVV10": "0", "rev-vdW-DF2": "0"}, "charges_stable_within_the_gap": {"HSE06": [1, 0], "screened hybrid": [1, 0, -1]}, "charge_transition_levels": [{"transition": "(+1/0)", "from_the_vacuum_eV": {"HSE06": -5.94, "screened hybrid": -5.93, "r²SCAN+rVV10": -5.91, "rev-vdW-DF2": -5.98, "r²SCAN+rVV10 with spin–orbit coupling": -5.91}, "above_the_valence_band_eV": {"HSE06": 0.34, "screened hybrid": 0.57, "r²SCAN+rVV10": 0.1, "rev-vdW-DF2": 0.08, "r²SCAN+rVV10 with spin–orbit coupling": 0.1}, "below_the_conduction_band_eV": {"HSE06": 1.42, "screened hybrid": 1.66, "r²SCAN+rVV10": 1.19, "rev-vdW-DF2": 1.23, "r²SCAN+rVV10 with spin–orbit coupling": 1.19}}, {"transition": "(0/-1)", "from_the_vacuum_eV": {"HSE06": -4.28, "screened hybrid": -4.29, "r²SCAN+rVV10": -4.32, "rev-vdW-DF2": -4.37, "r²SCAN+rVV10 with spin–orbit coupling": -4.32}, "above_the_valence_band_eV": {"HSE06": 2.0, "screened hybrid": 2.22, "r²SCAN+rVV10": 1.7, "rev-vdW-DF2": 1.69, "r²SCAN+rVV10 with spin–orbit coupling": 1.69}, "below_the_conduction_band_eV": {"HSE06": -0.25, "screened hybrid": 0.02, "r²SCAN+rVV10": -0.4, "rev-vdW-DF2": -0.38, "r²SCAN+rVV10 with spin–orbit coupling": -0.4}}], "agreement_of_the_methods": "HSE06, r²SCAN+rVV10 and rev-vdW-DF2 agree on the sign of the formation energy from the elements, and span 0.10 eV, or 3% of the largest. HSE06, screened hybrid, r²SCAN+rVV10 and rev-vdW-DF2 agree on its charge at mid-gap. From the vacuum, the 4 functionals' (+1/0) levels span 0.07 eV, or 4% of HSE06's gap. From the vacuum, the 4 functionals' (0/-1) levels span 0.09 eV, or 5% of HSE06's gap.", "states": [{"charge": 1, "method": "HSE06", "net_spin_μB": 1, "structure": "One Mo lies 1.07 Å along the normal from a site of Mo, with 7 Mo at 2.14 and 3.48 (×6) Å and 3 S at 2.30 Å. From it, that site's other neighbours are 3 S at 3.52 Å. One Mo lies 1.06 Å along the normal from a site of Mo, with 7 Mo at 2.14 and 3.48 (×6) Å and 3 S at 2.30 Å.", "largest_moments_μB": ["Mo 0.16", "Mo 0.16", "Mo 0.16", "Mo 0.15", "Mo 0.15", "Mo 0.15"], "Bader_charges_e": ["Mo +1.01", "Mo +1.01"], "one_electron_levels_in_the_gap_eV": {"HSE06": ["0.23: up, filled, 64% on Mo, 36% on S", "0.85: down, empty, 65% on Mo, 35% on S", "1.75 (×2): down, empty, 70% on Mo, 29% on S"], "r²SCAN+rVV10 with spin–orbit coupling": ["0.16: filled", "0.46: empty", "1.17 (×3): empty", "1.19: empty", "1.23: empty"]}, "charge_correction_eV": 0.77, "nearest_atoms": ["Mo 0.00 0.00 -1.08", "Mo 0.00 0.00 1.05", "S 0.00 2.22 1.65", "S 1.92 -1.11 1.66", "S -1.92 -1.11 1.65", "S 1.92 -1.11 -1.68", "S 0.00 2.22 -1.68", "S -1.92 -1.11 -1.68", "Mo -1.64 2.88 -0.01", "Mo -3.32 -0.03 -0.01", "Mo -1.68 -2.86 -0.01", "Mo 3.31 -0.03 -0.01", "Mo 1.63 2.88 -0.01", "Mo 1.68 -2.86 -0.01"]}, {"charge": 0, "method": "HSE06", "net_spin_μB": 0, "structure": "One Mo lies 1.07 Å along the normal from a site of Mo, with 7 Mo at 2.14 and 3.48 (×6) Å and 3 S at 2.29 Å. From it, that site's other neighbours are 3 S at 3.54 Å. One Mo lies 1.07 Å along the normal from a site of Mo, with 7 Mo at 2.14 and 3.48 (×6) Å and 3 S at 2.29 Å.", "Bader_charges_e": ["Mo +1.04", "Mo +1.04"], "one_electron_levels_in_the_gap_eV": {"HSE06": ["0.50: filled, 64% on Mo, 36% on S"], "r²SCAN+rVV10 with spin–orbit coupling": ["0.42 (×2): filled"]}, "nearest_atoms": ["Mo 0.00 0.00 -1.08", "Mo 0.00 0.00 1.07", "S -0.01 2.21 1.69", "S -0.01 2.21 -1.70", "S 1.91 -1.11 1.69", "S 1.91 -1.11 -1.70", "S -1.91 -1.10 1.69", "S -1.91 -1.11 -1.69", "Mo -3.31 -0.02 0.00", "Mo -1.67 -2.86 0.00", "Mo 1.63 2.87 0.00", "Mo -1.65 2.87 0.00", "Mo 1.66 -2.86 0.00", "Mo 3.30 -0.02 0.00"]}, {"charge": -1, "method": "HSE06", "net_spin_μB": 1, "structure": "One Mo lies 1.09 Å along the normal and 0.08 Å sideways from a site of Mo, with 7 Mo at 2.19, 3.42 (×2), 3.49, 3.51 and 3.55 (×2) Å and 3 S at 2.29 Å. From it, that site's other neighbours are 3 S at 3.54 and 3.57 (×2) Å. One Mo lies 1.09 Å along the normal and 0.08 Å sideways from a site of Mo, with 7 Mo at 2.19, 3.42 (×2), 3.49, 3.51 and 3.55 (×2) Å and 3 S at 2.29 Å.", "largest_moments_μB": ["Mo 0.36", "Mo 0.36"], "Bader_charges_e": ["Mo +0.96", "Mo +0.96"], "one_electron_levels_in_the_gap_eV": {"HSE06": ["0.02: up, filled, 73% on Mo, 27% on S", "0.16: up, filled, 75% on Mo, 25% on S", "0.72: up, filled, 64% on Mo, 36% on S", "1.34: up, filled, 71% on Mo, 29% on S", "0.22: down, filled, 75% on Mo, 25% on S", "0.32: down, filled, 75% on Mo, 25% on S", "0.71: down, filled, 64% on Mo, 36% on S"], "r²SCAN+rVV10 with spin–orbit coupling": ["0.00: filled", "0.11: filled", "0.15: filled", "0.24: filled", "0.61 (×2): filled"]}, "charge_correction_eV": 0.7, "nearest_atoms": ["Mo 0.00 0.00 -1.10", "Mo 0.00 0.00 1.09", "S -1.95 -1.03 -1.71", "S 1.96 -1.02 1.70", "S 1.96 -1.02 -1.71", "S -1.95 -1.03 1.71", "S 0.01 2.22 1.65", "S 0.01 2.22 -1.65", "Mo -1.64 2.95 0.00", "Mo 1.66 2.95 0.00", "Mo 1.71 -2.76 0.00", "Mo -1.69 -2.76 0.00", "Mo 3.33 0.07 0.00", "Mo -3.32 0.07 0.00", "S 0.01 -3.62 1.50", "S 0.01 -3.62 -1.50"]}], "lowest_neutral_shapes_of_the_search": [{"method": "r²SCAN+rVV10, roughly, in the small cell", "above_the_lowest_eV": 0.0, "net_spin_μB": 0, "structure": "One Mo lies 1.09 Å along the normal from a site of Mo, with 7 Mo at 2.17 and 3.48 (×6) Å and 3 S at 2.29 Å. From it, that site's other neighbours are 3 S at 3.56 Å. One Mo lies 1.09 Å along the normal from a site of Mo, with 7 Mo at 2.17 and 3.48 (×6) Å and 3 S at 2.29 Å."}, {"method": "r²SCAN+rVV10, roughly, in the small cell", "above_the_lowest_eV": 1.96, "net_spin_μB": 0, "structure": "One Mo lies 0.55 Å along the normal and 0.97 Å sideways from a site of Mo, with 6 S at 2.30 (×2), 2.56, 2.65, 2.71 and 2.99 Å and 5 Mo at 2.41, 2.69 (×2), 3.36 and 3.59 Å. From it, that site's other neighbours are 1 S at 4.43 Å. One Mo lies 1.03 Å along the normal and 0.99 Å sideways from a site of Mo, with 5 S at 2.29, 2.33, 2.37, 2.58 and 2.69 Å and 4 Mo at 2.41, 2.66, 2.96 and 3.33 Å. The sheet bends by 0.2 Å across the cell."}, {"method": "r²SCAN+rVV10, roughly, in the small cell", "above_the_lowest_eV": 1.99, "net_spin_μB": 0, "structure": "One Mo lies in the sheet's middle plane, in a hollow, with 6 S at 2.37 (×2), 2.47 (×2) and 2.57 (×2) Å and 4 Mo at 2.46, 2.48, 2.58 and 3.65 Å. One Mo lies in the sheet's middle plane, in a hollow, with 6 S at 2.37 (×2), 2.48 (×2) and 2.58 (×2) Å and 4 Mo at 2.47, 2.49, 2.58 and 3.63 Å. A site of Mo is empty, and around it S–S is 3.08 (×2), 3.15, 3.46 (×2) and 3.59 (×4) Å, against 3.07 and 3.24 Å in the perfect sheet."}, {"method": "r²SCAN+rVV10, roughly, in the small cell", "above_the_lowest_eV": 2.18, "net_spin_μB": 2, "structure": "One Mo lies in the sheet's middle plane, in a hollow, with 3 Mo at 2.40 Å and 6 S at 2.42 Å. Of the host's atoms, these have drawn together: Mo–Mo from 3.24 to 2.82 Å, Mo–Mo from 3.24 to 2.83 Å and Mo–Mo from 3.24 to 2.85 Å (×4)."}], "run_times": ["r²SCAN+rVV10 single point in our DFT code (48 atoms): 21 s on 4 vCPUs (Intel Xeon).", "r²SCAN+rVV10 rough relaxations of the search, up to eight in turn, in our DFT code, 15 runs (49 atoms): 65 to 1,916 s each on 4 vCPUs (AMD EPYC, Intel Xeon).", "relaxations with a learned potential, and not DFT (49 atoms): 6 s on one shared H100.", "relaxations with the learned potential PET-MAD, and not DFT (49 atoms): 229 s on 16 vCPUs (AMD EPYC).", "r²SCAN+rVV10 single point in our DFT code, 6 runs (108 to 109 atoms): 36 to 299 s each on 16 vCPUs (AMD EPYC, Intel Xeon).", "r²SCAN+rVV10 relaxation in our DFT code, 7 runs (109 atoms): 58 to 216 s each on 16 vCPUs (AMD EPYC, AMD EPYC 9755, AMD EPYC 9R45).", "HSE06 single point in our DFT code (108 atoms): 9 s on one H200.", "HSE06 relaxation in our DFT code, 3 runs (109 atoms): 125 to 419 s each on 16 vCPUs (AMD EPYC, Intel Xeon).", "HSE06 relaxation in our DFT code, 2 runs (109 atoms): 17 to 18 s each on one H100.", "HSE06 search for a lower electronic state in our DFT code, 4 runs (109 atoms): 31 to 69 s each on one H100.", "r²SCAN+rVV10 search for a lower electronic state in our DFT code, 4 runs (109 atoms): 153 to 793 s each on 16 vCPUs (AMD EPYC, Intel Xeon).", "screened hybrid single point in our DFT code (108 atoms): 485 s on 16 vCPUs (AMD EPYC).", "screened hybrid single point with a search for a lower electronic state in our DFT code, 4 runs (109 atoms): 40 to 114 s each on one H100.", "rev-vdW-DF2 single point in our DFT code (108 atoms): 69 s on 16 vCPUs (Intel Xeon).", "rev-vdW-DF2 relaxation with a search for a lower electronic state in our DFT code, 4 runs (109 atoms): 52 to 1,163 s each on 16 vCPUs (AMD EPYC, Intel Xeon).", "r²SCAN+rVV10 spin–orbit single point in our DFT code (108 atoms): 188 s on 32 vCPUs (Intel Xeon).", "r²SCAN+rVV10 spin–orbit single point with a search for a lower electronic state in our DFT code, 4 runs (109 atoms): 18 to 34 s each on one H100."]}